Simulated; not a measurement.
{"formula": "Ba2SrIn2Sb4", "space_group": "C2/m", "property": "electric field gradients and quadrupole couplings", "method": {"name": "r²SCAN+rVV10", "program": "dft", "known_error": "In our tests on 74 crystals, 83 quadrupole couplings of various elements lay typically 10% from the measured ones, and within 25% four times in five, though small ones can be far off."}, "notes": ["The gradients are for atoms at rest. Vzz is the tensor's principal value of largest size. A coupling is the size of eQVzz/h, for the isotope's tabulated quadrupole moment Q (Stone, IAEA, INDC(NDS)-0833, 2021). A site's number counts its element's sites in the structure's order.", "Spin–orbit coupling is left out, which can move the gradients at and beside In and Sb. In our tests it moved some heavy elements' by next to nothing, and Bi's in Bi₂Se₃ by over half."], "caution": "Some of these results are doubtful; see the notes after them.", "structure": {"cell": {"a": 17.344, "b": 4.67, "c": 8.231, "beta": 108.44}, "sites": [["Ba", "4i", 0.1276, 0, 0.5574], ["Sr", "2a", 0, 0, 0], ["In", "4i", 0.3338, 0, 0.0125], ["Sb", "4i", 0.2131, 0, 0.2086], ["Sb", "4i", 0.4825, 0, 0.2788]], "relaxed_in": "r²SCAN+rVV10", "starting_structure": "a calculated one from the Alexandria database"}, "values": {"sites": {"Ba": {"Vzz_1e21_V_per_m2": 3.25, "asymmetry": 0.45, "isotope": "137Ba", "quadrupole_coupling_size_MHz": 18.6, "highest_NQR_line_MHz": 9.59}, "Sr": {"Vzz_1e21_V_per_m2": 5.09, "asymmetry": 0.13, "isotope": "87Sr", "quadrupole_coupling_size_MHz": 37.5, "highest_NQR_line_MHz": 6.25}, "In": {"Vzz_1e21_V_per_m2": -7.05, "asymmetry": 0.73, "isotope": "115In", "quadrupole_coupling_size_MHz": 132, "highest_NQR_line_MHz": 20.9}, "Sb1": {"Vzz_1e21_V_per_m2": -12.3, "asymmetry": 0.93, "Vzz_axis": "at 71° to its shortest bond (to In)", "isotope": "121Sb", "quadrupole_coupling_size_MHz": 162, "highest_NQR_line_MHz": 43.4}, "Sb2": {"Vzz_1e21_V_per_m2": 34.1, "asymmetry": 0.21, "Vzz_axis": "at 13° to its shortest bond (to In)", "isotope": "121Sb", "quadrupole_coupling_size_MHz": 448, "highest_NQR_line_MHz": 133}}}, "ground_state": {"method": "r²SCAN+rVV10", "program": "dft", "energy_above_hull_meV_per_atom": 10, "magnetic_order": "none"}, "notes_on_the_results": {"notes": ["By Löwdin's projections, Sb1's p orbital along the axis of Vzz holds 1.32 electrons, and the two across it 1.19 each on average; Sb2's p orbital along the axis of Vzz holds 1.02 electrons, and the two across it 1.38 each on average. These counts move charge from anions to cations, so they compare only between sites with like neighbours, and to about 0.03 electron. In our tests such counts followed large changes of a gradient, but not always those of about 10%.", "At Ba, Sr and In, a coarser mesh of k-points may change the gradient by up to a quarter, or by 0.04 × 10²¹ V/m² where it is small.", "Where the asymmetry is near 1, Vzz's sign and axis say little."]}, "run_times": {"this_property": ["r²SCAN+rVV10 single point with electric field gradients, 2 runs (9 atoms): 27 s (648 k-points) and 45 s (1,280 k-points) on 16 vCPUs (AMD EPYC).", "r²SCAN+rVV10 single point (9 atoms, 288 k-points): 24 s on 16 vCPUs (AMD EPYC).", "Together these used 26 vCPU-minutes."]}}